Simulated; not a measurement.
{"material": "amorphous C₄₈B₂₆N₂₆ at 3.254 g/cm³", "nominal_atomic_percent": {"B": 26.0, "C": 48.0, "N": 26.0}, "how_its_cells_were_made": "Learned potentials (NEPs) cooled 6 melts of about 100 atoms (starting temperature 5300 to 5700 K) at 11 to 47 K/ps, at the stated density. Of several coolings of each, the amorphous one of lowest energy was annealed by the learned potential PET-MAD. The amorphous ones were 6 from NEP89. VASP, in r²SCAN+rVV10 without spin, then relaxed each glass's atoms at 0 K. Springs hindered gas molecules from forming while it was hot. The density is an input. So fast a quench leaves far more dangling bonds than a real film has, and the composition may really crystallise or unmix.", "cell": "Number 5 of 6. One cell's values scatter about the glass's.", "atoms_in_the_cell": {"B": 26, "C": 48, "N": 26}, "structure": {"method": "A learned potential's quench, last relaxed in r²SCAN+rVV10 by our DFT code.", "cubic_cell_side_angstrom": 8.543, "positions_angstrom": {"B": [[4.77, 7.93, 1.58], [1.38, 0.45, 8.16], [1.65, 7.02, 6.63], [5.34, 3.33, 0.53], [7.13, 1.04, 4.84], [2.94, 0.83, 2.32], [4.05, 3.28, 5.0], [7.49, 5.62, 2.6], [6.47, 6.61, 8.4], [0.38, 0.64, 1.77], [6.38, 3.52, 4.42], [3.03, 4.91, 2.17], [1.24, 5.06, 0.7], [0.12, 6.99, 0.68], [6.42, 1.82, 2.04], [2.01, 4.59, 6.16], [4.91, 5.26, 3.5], [2.27, 7.29, 1.27], [1.24, 1.64, 3.9], [5.5, 7.88, 5.71], [1.69, 2.97, 2.3], [3.98, 3.61, 7.59], [4.39, 2.96, 2.68], [3.21, 2.35, 0.62], [7.84, 8.23, 6.92], [8.12, 2.77, 5.9]], "C": [[3.33, 0.23, 6.68], [6.89, 2.78, 7.82], [5.91, 4.98, 6.49], [0.59, 2.09, 6.72], [5.59, 7.49, 3.12], [6.95, 5.24, 7.67], [3.58, 7.33, 4.53], [0.08, 6.97, 6.36], [6.3, 1.15, 3.5], [4.88, 7.14, 7.6], [0.05, 0.83, 4.37], [3.73, 5.9, 4.27], [1.35, 5.91, 3.65], [5.83, 0.54, 1.34], [2.59, 5.14, 3.77], [4.8, 1.02, 3.98], [4.8, 8.08, 4.27], [8.21, 4.2, 5.44], [7.92, 8.09, 2.56], [7.31, 3.93, 8.35], [6.85, 4.79, 5.28], [6.53, 8.5, 2.65], [8.05, 3.47, 1.11], [1.76, 2.57, 7.41], [8.37, 5.69, 7.15], [0.0, 7.95, 3.95], [0.14, 3.97, 4.0], [5.94, 2.45, 6.72], [7.5, 1.56, 8.41], [6.11, 6.2, 3.53], [6.4, 0.56, 8.53], [6.97, 6.08, 4.59], [3.72, 6.26, 5.69], [5.04, 6.29, 6.4], [7.8, 7.21, 5.07], [2.49, 3.92, 4.7], [4.68, 5.53, 0.87], [5.28, 1.21, 7.6], [4.7, 8.49, 6.98], [2.31, 7.97, 4.38], [1.29, 7.29, 3.81], [0.04, 0.97, 7.45], [5.02, 6.83, 0.46], [7.12, 4.01, 2.21], [4.49, 2.2, 8.43], [2.11, 0.75, 4.79], [3.15, 1.13, 5.69], [1.41, 3.18, 3.96]], "N": [[0.5, 5.9, 8.35], [4.26, 1.79, 5.15], [7.87, 1.92, 1.23], [4.42, 5.36, 2.13], [6.75, 2.33, 5.53], [3.1, 3.35, 1.83], [0.51, 4.72, 6.36], [3.29, 8.14, 1.74], [2.04, 1.79, 8.46], [0.23, 5.25, 3.41], [7.9, 6.81, 1.84], [5.01, 3.66, 6.46], [7.51, 3.39, 3.43], [1.55, 1.39, 2.37], [4.95, 3.72, 3.9], [2.24, 8.17, 7.25], [6.98, 7.87, 8.05], [6.92, 8.28, 5.65], [2.52, 3.66, 7.23], [5.87, 3.21, 1.84], [4.02, 1.56, 2.92], [4.62, 4.5, 0.07], [2.26, 5.85, 1.26], [0.85, 3.8, 1.3], [1.01, 8.14, 0.8], [2.53, 5.96, 6.33]]}}, "density": {"method": "It's an input.", "g_per_cm3": 3.25}, "pressure": {"method": "The static pressure at that density, in r²SCAN+rVV10 by our DFT code.", "known_error": "It was within 1.5 GPa of VASP's in 19 films. It depends on the quench, and isn't a prediction of a deposited film's stress.", "caution": "Some of these results are doubtful; see the notes after them.", "gpa": 25.3, "notes_on_the_results": {"caution": ["At this density the quenched network is strongly compressed, so the values below aren't those of a film that is free of stress."]}}, "thermal_conductivity": {"method": "Calculated by the harmonic theory of Allen and Feldman, in r²SCAN+rVV10 without spin, by our plane-wave PAW DFT code. That relaxed the cell's atoms again at its volume, to 0.003 eV/Å, and found its force constants by perturbation theory, at 500 eV and the k-point (¼, ¼, ¼). They were interpolated to 4×4×4 wavevectors. The long-ranged forces of the Born charges are left out in this cell, where the filled and empty levels at that k-point, which may be a defect's, lie within 0.5 eV, and the levels there are smeared by 0.05 eV. A mode's diffusivity sums its couplings to the others by the heat flux, and we gave that sum's delta function a Gaussian's standard deviation of 2.8 meV, which is four spacings of the lower half of the modes. The modes have Bose–Einstein statistics, and the structure is frozen at every temperature. Anharmonicity, the long free paths of sound waves, any electrons' heat and a film's interfaces are left out.", "known_error": "It failed its check, and can read far too low. For 17 films of silicon nitride, silicon and carbon at room temperature, it gave a median 0.7 of the measured value, and 0.4 to 1.0 for eight in ten. It told them apart no better than one constant does. Hydrogenated silicon came out at a third of the measured value, and a bulk diamond-like carbon at under a tenth. Three carbon films read 0.8 to 1.5 at room temperature, and 0.4 to 0.9 at 100 K.", "cautions": ["Some of these results are doubtful; see the notes after them."], "at_300_k_w_per_m_k": 2.14, "along_x_y_and_z_at_300_k_w_per_m_k": [2.21, 2.41, 1.79], "by_temperature_w_per_m_k": {"100 K": 0.459, "150 K": 0.899, "200 K": 1.36, "250 K": 1.77, "300 K": 2.14, "400 K": 2.68, "500 K": 3.04, "600 K": 3.28}, "notes_on_the_results": {"cautions": ["In this cell, halving or doubling the Gaussian changes the value at 300 K by 12%.", "In this cell, halving or doubling the Gaussian changes the value at 100 K by 40%."]}}, "run_times": ["r²SCAN+rVV10 relaxation, perturbation theory and Allen–Feldman sums in our DFT code (100 atoms): 286 s on 16 vCPUs (AMD EPYC)."]}